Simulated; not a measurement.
{"formula": "Ba2Au4Ga3Al", "space_group": "P-4m2", "property": "plasma frequency and Fermi velocity", "method": {"name": "r²SCAN", "program": "The DFT code and BoltzTraP2 26.3.1", "known_error": "In our tests on 28 metals, its plasma frequencies missed the measured ones by 13% in the median and were mostly too high, most of all in the magnets Fe and FeSn, at 1.7 and 2.6 times the measured."}, "notes": ["BoltzTraP2 interpolated the bands from 228 irreducible k-points. The sums over the Fermi surface are at 300 K, without spin–orbit coupling. The plasma frequency is Drude's, unscreened. All electrons are taken to have one mean free path λ, which isn't calculated. Correlations that make electrons heavier are left out."], "structure": {"cell": {"a": 4.637, "c": 10.606}, "sites": [["Ba", "2g", 0, 0.5, 0.2491], ["Au", "1a", 0, 0, 0], ["Au", "1b", 0.5, 0.5, 0], ["Au", "2g", 0, 0.5, 0.6215], ["Ga", "1c", 0.5, 0.5, 0.5], ["Ga", "2g", 0, 0.5, 0.8777], ["Al", "1d", 0, 0, 0.5]], "relaxed_in": "r²SCAN", "starting_structure": "a calculated one from the Alexandria database"}, "values": {"plasma_frequency_eV": 4.28, "rms_fermi_velocity_1e5_m_per_s": 5.49, "resistivity_times_mean_free_path_1e-16_ohm_m2": 15.9, "lowest_plasma_frequency_eV": 3.53, "highest_plasma_frequency_eV": 4.61, "resistivity_times_mean_free_path_along_best_axis_1e-16_ohm_m2": 12.6, "resistivity_times_mean_free_path_along_worst_axis_1e-16_ohm_m2": 32.5}, "ground_state": {"method": "r²SCAN", "program": "dft", "energy_above_hull_meV_per_atom": 31, "magnetic_order": "none"}, "notes_on_the_results": {"notes": ["The plasma frequency is 4.61 eV in the ab plane and 3.53 along c, with a root mean square of 4.28. On their own k-mesh, these sums have 0.53 states per eV and atom at the Fermi level.", "The resistivity times λ is 12.6 × 10⁻¹⁶ Ω m² in the ab plane and 32.5 along c, with a harmonic mean of 15.9."]}, "run_times": {"this_property": ["r²SCAN single point with band energies (10 atoms, 196 k-points, bands at 40 k-points): 23 s on 4 vCPUs (AMD EPYC).", "r²SCAN single point with band energies, 4 runs (10 atoms, 196 k-points): from 14 s (bands at 105 k-points) to 40 s (bands at 320 k-points) on 16 vCPUs (AMD EPYC), summing to 1.8 min.", "BoltzTraP2, band interpolation and Boltzmann transport, 3 runs (10 atoms, 7 bands): from 7 s (40 irreducible k-points) to 9 s (228 irreducible k-points) on 4 vCPUs (AMD EPYC), summing to 24 s.", "Together these used 32 vCPU-minutes."]}}